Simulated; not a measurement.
{"formula": "TlBaUS4", "space_group": "I4mm", "property": "magnetic ground state among collinear orders", "method": {"name": "r²SCAN+rVV10", "program": "dft", "known_error": "On compounds of Ce, Yb and the actinides in our tests, it told rightly whether a magnet has a net moment or is an antiferromagnet in 29 of 41, and gave moments to 30 of 43 that have no magnetic order. Its competing phases and elements may have used any of our builds. Put on one zero, their energies agreed within 0.13 meV per atom in nine of ten, but about one magnetic run in fifty ended in another state."}, "notes": ["The moments are spins alone, and a site's is that within a sphere whose radius is about 0.4 of its atom's shortest bond.", "A label such as S1 counts that element's sites, in the structure's order.", "The values with spin–orbit coupling rest on a further run, with no atom moved and the spins started along c. All the others leave it out. A small change in an actinide's spin doesn't show that the coupling matters little.", "A partly filled 5f shell has several states in r²SCAN, and a calculation can end in one that is up to 0.1 eV per atom above the lowest, with another gap and another ranking of the magnetic orders.", "The moments on uranium are the spins alone, without the orbital moment, which opposes the spin and is usually as large or larger. The real moments on uranium, and their order, may be quite different, or they may vanish.", "r²SCAN puts the filled 5f levels of uranium too high and the empty ones too low, so the real gap may be much wider than r²SCAN's.", "The ground state's two gaps alone don't show whether spin–orbit coupling has inverted the bands.", "With spin–orbit coupling a gap in r²SCAN+rVV10 is usually too narrow, unless the bands are inverted, so it needn't be nearer the real one than the gap without."], "caution": "Some of these results are doubtful; see the notes after them.", "values": {"magnetic_order": "antiferromagnetic", "kind_of_order_is_decided_in_this_method": true, "net_moment_μB_per_formula_unit": 0.0, "site_moments_μB": {"U": [1.15, -1.15], "S1": [0.05, -0.05], "S2": [0.05, -0.05]}, "with_spin_orbit": {"sizes_of_spin_moments_μB": {"U": 1.05}}, "without_it_on_the_same_k_points": {"sizes_of_spin_moments_μB": {"U": 1.15}}, "list_of_orders": [{"order": "the ground state's order (spins opposed in all of the U–U pairs at 5.17 Å and half at 8.65 Å)", "energy_meV_per_magnetic_atom": -11.2}, {"order": "spins opposed in half of the U–U pairs at 5.17 Å and half at 8.65 Å", "energy_meV_per_magnetic_atom": -5.2}, {"order": "parallel spins", "energy_meV_per_magnetic_atom": 0}, {"order": "spins opposed in none of the U–U pairs at 5.17 Å and all at 8.65 Å", "energy_meV_per_magnetic_atom": 2.0}]}, "structure": {"cell": {"a": 5.168, "c": 15.681}, "sites": [["Tl", "2a", 0, 0, 0], ["Ba", "2a", 0, 0, 0.2876], ["U", "2a", 0, 0, 0.6439], ["S", "2a", 0, 0, 0.4834], ["S", "2a", 0, 0, 0.8086], ["S", "4b", 0, 0.5, 0.1533]], "relaxed_in": "r²SCAN+rVV10", "starting_structure": "a calculated one from the Alexandria database"}, "ground_state": {"method": "r²SCAN+rVV10", "program": "dft", "energy_above_hull_meV_per_atom": 59}, "notes_on_the_results": {"notes": ["By their coarse meshes of k-points, the list's energies can be several meV off.", "Spins are opposed in all of the U–U pairs at 5.17 Å and in none at 7.31 Å. The spins form alternating (110) layers, 3.7 Å apart. The pairs that S bridges at over 140° are U–S–U at 5.17 Å (174°), all opposed.", "This is the lowest state found from five collinear starts. The list's distances and energies, per U, are from rougher runs with fewer k-points, on the structure relaxed from parallel spins. With the two compared states relaxed and with the full k-points, this state lies 11.2 meV per U below parallel spins. The list leaves out the state without moments, which lies at +626."]}}